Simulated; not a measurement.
{"formula": "LaTiSbO6", "space_group": "P312", "property": "surface energy and band edges", "of": {"face": "(1 0 -1 1)", "terminations": ["O, with O at 0.17 Å and Ti at 0.58 Å beneath it as cut", "O, with O at 0.15 Å and Sb at 0.58 Å beneath it as cut"]}, "method": {"name": "r²SCAN on a slab", "program": "dft"}, "notes": ["The cut breaks 5.6 La–O (2.46 Å), 2.8 Sb–O (1.98 Å) and 2.8 Ti–O (1.97 Å) bonds per nm², for the two new faces together.", "The slab's two sides differ, so its energy and stress are their means, and any pair of numbers is in the order of the terminations.", "The slab is bare and stoichiometric. A learned potential (PET-OMat) chose its cut.", "The values leave out spin–orbit coupling.", "The remaining notes are on the crystal's structure and ground state.", "In a wide-gap oxide of Ti, V, Nb, Ta, Mo or W, the gap in r²SCAN is typically 0 to 15% below the measured edge of absorption, by our tests."], "caution": "Some of these results are doubtful; see the notes after them.", "values": {"mean_surface_energy_J_per_m2": null, "ionisation_energy_eV": null, "electron_affinity_eV": null}, "structure": {"cell": {"a": 5.225, "c": 5.187}, "sites": [["La", "1a", 0, 0, 0], ["Ti", "1d", "1/3", "2/3", 0.5], ["Sb", "1f", "2/3", "1/3", 0.5], ["O", "6l", 0.0019, 0.3754, 0.289]], "relaxed_in": "r²SCAN", "starting_structure": "a calculated one from the Materials Project", "slab": {"atoms": 45, "thickness_A": 17.0, "surface_cell": {"a": 5.23, "b": 7.36, "gamma": 69.2}}}, "ground_state": {"method": "r²SCAN", "program": "dft", "energy_above_hull_meV_per_atom": 8, "magnetic_order": "none"}, "notes_on_the_results": {"notes": ["As cut, the slab has an electric field inside, from a polar cut or from charge that passes between its sides, and it wasn't relaxed. Another termination of this face needn't have one. Such a field tilts a slab's levels, and makes its energy depend on its thickness. So its figures are unreliable, and none is given as a value.", "The remaining notes are on the crystal's structure and ground state.", "The crystal lies 8 meV per atom above another structure of this formula, one built by analogy with a form of LaTiTaO₆, in space group Pna2_1."], "on_the_method": {"known_error": "None applies, since it gives no value."}}, "run_times": {"this_property": ["The learned potential PET-OMat, first guess at the structure, which DFT may not use (9 atoms): 8 s on 4 vCPUs (Intel Xeon).", "The learned potential PET-OMat, screening and relaxations of candidate slabs, 5 runs (at most 128 atoms): from 75 s (1 face) to 10 min (12 faces) on 16 vCPUs (AMD EPYC), summing to 18 min.", "r²SCAN single point, 12 runs: from 16 s (36 atoms, 12 k-points, cell with vacuum) to 5.5 min (90 atoms, 66 k-points, cell with vacuum) on 16 vCPUs, summing to 15 min.", "r²SCAN single point, 10 runs: from 9 s (9 atoms, 96 k-points) to 95 s (54 atoms, 9 k-points, cell with vacuum) on 4 vCPUs, summing to 5.5 min.", "r²SCAN relaxation in a fixed cell, 2 runs (54 atoms, cell with vacuum): 3.9 min (8 k-points, 12 steps) and 6.3 min (6 k-points, 9 steps) on 4 vCPUs (Intel Xeon).", "r²SCAN relaxation in a fixed cell, 3 runs (cell with vacuum): from 43 s (36 atoms, 8 k-points, 7 steps) to 63 s (81 atoms, 6 k-points, 8 steps) on 16 vCPUs (AMD EPYC), summing to 2.6 min.", "r²SCAN single point with band energies, 2 runs (cell with vacuum): 57 s (54 atoms, 12 k-points, bands at 18 k-points) and 85 s (81 atoms, 9 k-points, bands at 14 k-points) on 16 vCPUs (AMD EPYC).", "r²SCAN single point with band energies (9 atoms, 4×4×4 k-mesh, bands at 1 k-point): 5 s on 4 vCPUs (AMD EPYC).", "HSE06 single point with band energies (9 atoms, 4×4×4 k-mesh, bands at 2 k-points): 15 s on 16 vCPUs (Intel Xeon).", "HSE06 single point, 2 runs (cell with vacuum): 59 s (36 atoms, 6 k-points) and 78 s (54 atoms, 4 k-points) on 16 vCPUs (AMD EPYC).", "Together these used 12 vCPU-hours.", "These runs were for 6 cuts of its faces together."]}}